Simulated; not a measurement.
{"material": "monolayer α-In₂Se₃ (octahedral In down) on Al(111)", "family": "contacts to monolayer semiconductors", "design": {"channel": "octa-down-In2Se3", "contact": "Al", "face": null}, "system": "monolayer α-In₂Se₃ (octahedral In down) on Al(111)", "channel": "α-In₂Se₃ (octahedral In down)", "contact": "Al", "contact_structure": "fcc", "contact_face": "(111)", "method": "One unstrained sheet on a slab of the contact, relaxed in r²SCAN+rVV10 by our DFT code, with 0.1 eV of Gaussian smearing, from a structure that the learned potential PET-MAD had chosen and relaxed. The Fermi level and the electrostatic potential are from r²SCAN+rVV10 single points in our DFT code. The work of separation is from r²SCAN+rVV10 single points on the whole and its two parts, in our DFT code. The free sheet's HSE06 band edges, from our DFT code, with corrections for spin–orbit coupling and the k-mesh from r²SCAN+rVV10 in VASP 6.6.1 (our patched build), are placed by the electrostatic potential at the sheet's innermost atoms. The values are the cells' weighted mean. The sheet can shift the work function even of this contact's underside, so that is taken from a single point on each bare slab, with the contact's atoms left in place, in r²SCAN+rVV10 in our DFT code. The change in the vacuum level is counted from that bare underside too, so it includes any change that the sheet makes by moving the contact's top atoms.", "check_against_measurements": {"summary": "Against published spectra of 18 monolayers on clean conductors (such as those of Bruix et al.), hole barriers were 0.20 eV off (root mean square, and 0.64 at worst), and the change from one channel to another 0.13 eV off, while three monolayer transistors' electron barriers (Xing et al. and Liu et al.) were 0.16 to 0.63 eV under the calculated ones. The change from one contact to another is much less sure: in those spectra it was 0.23 eV off, no better than predicting no change (0.20), and in devices, mostly of thicker flakes that were calculated as one sheet, it was 0.34 eV off against 0.42, a gain that rests on one laboratory's series, with only 5 of 14 large calculated changes measured at half their size or more. One more measured contact gave no result, as its relaxation didn't settle. A later comparison, with one spectrum each of MoSSe, WSSe, PtTe₂, phosphorene, arsenene and PbI₂ (such as that of Sakano et al.), was worse: their hole barriers were 0.38 eV off (0.73 for phosphorene), and a change of channel 0.41 eV, against 0.73 for predicting none. Beyond those, only the dichalcogenides of Mo and W, PtSe₂, InSe and GaSe were compared. The other properties, the metallic compounds and most of the other contacts weren't.", "properties": {"electron barrier": {"bar": "missed, with an error of 0.23 eV in a change of contact in spectra, against 0.20 for predicting no change, though it met the bar in devices and, over all the spectra, for a change of channel", "least_change_taken_as_resolved": "0.45 eV"}, "hole barrier": {"bar": "missed, with an error of 0.23 eV in a change of contact in spectra, against 0.20 for predicting no change, though it met the bar in devices and, over all the spectra, for a change of channel", "least_change_taken_as_resolved": "0.45 eV"}}, "failed": {"a barrier's change between two contacts, against spectra": "an error in a change of 0.23 eV, against a bar of 0.40 and 0.20 for predicting no change, though it beat that against devices"}}, "limits": "This is an ideal, clean and static contact to an undoped sheet, unlike a metal that is evaporated straight onto one. The free sheet's edges are moved rigidly, which leaves out the contact's screening of the gap and the mixing of their states. Barriers read from transistors can be far lower. Only pure Fe, Co and Ni have spin, and no charge density wave is looked for, though a contact's free top layer can relax into one. A thin slab's work function and the change in its vacuum level swing with its thickness, and the sheet can settle differently on each slab. Here the two slabs' changes are 0.08 eV apart (2.0% of the work function).", "notes": ["its edges are moved with the potential at its middle, so once carriers enter a band that lies on one side, the barriers can be off by about 0.3 eV"], "caution": "Some of these results are doubtful; see the notes after them.", "definitions": "The electron barrier is the sheet's conduction edge less the Fermi level, and the hole barrier the Fermi level less its valence edge. The spacing is between the two facing planes of atoms. The work of separation parts the two without letting either relax.", "free_sheet": {"structure": "α", "lattice_A": [4.028, 4.028], "ionisation_energy_eV": 6.893, "electron_affinity_eV": 5.355}, "values": {"electron_barrier_eV": null, "hole_barrier_eV": null, "work_function_of_slab_underside_eV": 4.144, "vacuum_level_change_on_adding_sheet_eV": -0.177, "rigid_work_of_separation_J_per_m2": 0.782, "spacing_between_outer_planes_A": 2.581}, "cells": [{"contact_thickness": "4 planes", "contact_strains": [-0.0171, -0.0171], "area_A2": 126.45, "weight": 0.5, "values": {"electron_barrier_eV": null, "hole_barrier_eV": null, "work_function_of_slab_underside_eV": 4.127, "vacuum_level_change_on_adding_sheet_eV": -0.135, "rigid_work_of_separation_J_per_m2": 0.904, "spacing_between_outer_planes_A": 2.491}, "largest_force_eV_per_A": 0.022, "structure_from_learned_potential": {"cell_A": [[12.083, 0.0, 0.0], [-6.042, 10.465, 0.0], [0.0, 0.0, 30.633]], "symbols": ["Se", "In", "Se", "In", "Se", "Se", "In", "Se", "In", "Se", "Se", "In", "Se", "In", "Se", "Se", "In", "Se", "In", "Se", "Se", "In", "Se", "In", "Se", "Se", "In", "Se", "In", "Se", "Se", "In", "Se", "In", "Se", "Se", "In", "Se", "In", "Se", "Se", "In", "Se", "In", "Se", "Al", "Al", "Al", "Al", "Al", "Al", "Al", "Al", "Al", "Al", "Al", "Al", "Al", "Al", "Al", "Al", "Al", "Al", "Al", "Al", "Al", "Al", "Al", "Al", "Al", "Al", "Al", "Al", "Al", "Al", "Al", "Al", "Al", "Al", "Al", "Al", "Al", "Al", "Al", "Al", "Al", "Al", "Al", "Al", "Al", "Al", "Al", "Al", "Al", "Al", "Al", "Al", "Al", "Al", "Al", "Al", "Al", "Al", "Al", "Al", "Al", "Al", "Al", "Al", "Al", "Al", "Al", "Al", "Al", "Al", "Al", "Al", "Al", "Al", "Al", "Al"], "positions_A": [[0.913, 9.808, 23.584], [0.908, 12.14, 22.373], [0.924, 12.15, 19.818], [2.968, 10.982, 18.215], [0.931, 9.816, 16.842], [-1.107, 13.284, 23.6], [-1.098, 15.62, 22.392], [-1.113, 15.627, 19.836], [0.908, 14.503, 18.24], [-1.133, 13.298, 16.796], [-3.103, 16.784, 23.628], [-3.108, 19.1, 22.385], [-3.081, 19.108, 19.828], [-1.09, 17.932, 18.17], [-3.09, 16.764, 16.672], [4.941, 9.792, 23.628], [4.931, 12.125, 22.427], [4.933, 12.13, 19.87], [6.91, 10.949, 18.232], [4.935, 9.812, 16.658], [2.911, 13.291, 23.628], [2.926, 15.625, 22.419], [2.94, 15.617, 19.863], [4.95, 14.44, 18.251], [2.92, 13.368, 16.758], [0.909, 16.779, 23.632], [0.903, 19.095, 22.388], [0.898, 19.086, 19.832], [2.898, 17.893, 18.216], [0.917, 16.765, 16.628], [8.975, 9.79, 23.593], [8.962, 12.119, 22.384], [8.938, 12.122, 19.827], [10.97, 10.968, 18.273], [8.952, 9.758, 16.815], [6.963, 13.278, 23.633], [6.967, 15.609, 22.423], [6.968, 15.598, 19.866], [8.943, 14.465, 18.21], [6.903, 13.252, 16.73], [4.951, 16.788, 23.622], [4.946, 19.098, 22.37], [4.943, 19.077, 19.815], [7.005, 17.912, 18.261], [5.014, 16.745, 16.785], [-3.493, 9.343, 14.28], [-3.17, 6.593, 13.974], [-0.951, 8.274, 13.98], [1.279, 9.935, 14.302], [-0.634, 5.523, 14.255], [1.586, 7.185, 14.008], [3.812, 8.812, 14.062], [-0.309, 2.757, 14.161], [1.898, 4.408, 13.98], [4.13, 6.061, 14.135], [6.36, 7.712, 14.048], [0.008, -0.01, 14.101], [2.229, 1.636, 14.002], [4.428, 3.302, 14.27], [6.651, 4.946, 14.067], [4.77, 0.547, 13.941], [6.986, 2.205, 13.98], [9.219, 3.85, 14.218], [9.54, 1.111, 13.97], [1.59, 0.184, 11.696], [-4.134, 7.894, 11.696], [-1.908, 9.547, 11.696], [6.36, 0.734, 11.696], [-1.59, 6.793, 11.696], [0.636, 8.445, 11.696], [2.862, 10.097, 11.696], [-1.272, 4.039, 11.696], [0.954, 5.691, 11.696], [3.18, 7.344, 11.696], [5.406, 8.996, 11.696], [11.13, 1.285, 11.696], [1.272, 2.937, 11.696], [3.498, 4.59, 11.696], [5.724, 6.242, 11.696], [3.816, 1.836, 11.696], [6.042, 3.488, 11.696], [8.268, 5.14, 11.696], [8.586, 2.387, 11.696], [0.636, 1.469, 9.353], [-5.088, 9.18, 9.353], [3.18, 0.367, 9.353], [5.406, 2.019, 9.353], [-2.544, 8.078, 9.353], [-0.318, 9.73, 9.353], [7.95, 0.918, 9.353], [-2.226, 5.324, 9.353], [0.0, 6.976, 9.353], [2.226, 8.629, 9.353], [4.452, 10.281, 9.353], [10.176, 2.57, 9.353], [0.318, 4.223, 9.353], [2.544, 5.875, 9.353], [4.77, 7.527, 9.353], [2.862, 3.121, 9.353], [5.088, 4.773, 9.353], [7.314, 6.426, 9.353], [7.632, 3.672, 9.353], [-0.318, 2.754, 7.0], [0.0, 0.0, 7.0], [2.226, 1.652, 7.0], [4.452, 3.305, 7.0], [-3.498, 9.363, 7.0], [4.77, 0.551, 7.0], [6.996, 2.203, 7.0], [-3.18, 6.609, 7.0], [-0.954, 8.262, 7.0], [1.272, 9.914, 7.0], [9.54, 1.102, 7.0], [9.222, 3.855, 7.0], [-0.636, 5.508, 7.0], [1.59, 7.16, 7.0], [3.816, 8.812, 7.0], [1.908, 4.406, 7.0], [4.134, 6.058, 7.0], [6.36, 7.711, 7.0], [6.678, 4.957, 7.0]]}, "structure_after_dft": {"cell_A": [[12.083, 0.0, 0.0], [-6.042, 10.465, 0.0], [0.0, 0.0, 30.633]], "symbols": ["Se", "In", "Se", "In", "Se", "Se", "In", "Se", "In", "Se", "Se", "In", "Se", "In", "Se", "Se", "In", "Se", "In", "Se", "Se", "In", "Se", "In", "Se", "Se", "In", "Se", "In", "Se", "Se", "In", "Se", "In", "Se", "Se", "In", "Se", "In", "Se", "Se", "In", "Se", "In", "Se", "Al", "Al", "Al", "Al", "Al", "Al", "Al", "Al", "Al", "Al", "Al", "Al", "Al", "Al", "Al", "Al", "Al", "Al", "Al", "Al", "Al", "Al", "Al", "Al", "Al", "Al", "Al", "Al", "Al", "Al", "Al", "Al", "Al", "Al", "Al", "Al", "Al", "Al", "Al", "Al", "Al", "Al", "Al", "Al", "Al", "Al", "Al", "Al", "Al", "Al", "Al", "Al", "Al", "Al", "Al", "Al", "Al", "Al", "Al", "Al", "Al", "Al", "Al", "Al", "Al", "Al", "Al", "Al", "Al", "Al", "Al", "Al", "Al", "Al", "Al", "Al"], "positions_A": [[0.912, 9.815, 23.527], [0.912, 12.138, 22.298], [0.916, 12.171, 19.744], [2.954, 10.986, 18.156], [0.915, 9.837, 16.711], [-1.107, 13.287, 23.526], [-1.1, 15.614, 22.292], [-1.122, 15.637, 19.743], [0.902, 14.516, 18.141], [-1.132, 13.296, 16.647], [-3.111, 16.782, 23.532], [-3.118, 19.106, 22.298], [-3.08, 19.12, 19.748], [-1.102, 17.935, 18.067], [-3.134, 16.782, 16.477], [4.94, 9.802, 23.532], [4.936, 12.136, 22.327], [4.937, 12.148, 19.77], [6.913, 10.944, 18.14], [4.913, 9.824, 16.479], [2.916, 13.292, 23.552], [2.938, 15.622, 22.324], [2.94, 15.618, 19.769], [4.949, 14.458, 18.155], [2.92, 13.362, 16.611], [0.911, 16.782, 23.526], [0.914, 19.11, 22.293], [0.89, 19.086, 19.744], [2.9, 17.915, 18.152], [0.928, 16.789, 16.436], [8.976, 9.8, 23.53], [8.967, 12.122, 22.298], [8.923, 12.134, 19.745], [10.965, 10.984, 18.219], [8.965, 9.772, 16.675], [6.964, 13.282, 23.552], [6.954, 15.61, 22.327], [6.962, 15.61, 19.771], [8.951, 14.482, 18.123], [6.912, 13.264, 16.575], [4.947, 16.792, 23.555], [4.948, 19.105, 22.304], [4.944, 19.091, 19.749], [6.993, 17.937, 18.183], [4.996, 16.768, 16.637], [-3.492, 9.352, 14.191], [-3.167, 6.607, 14.027], [-0.945, 8.264, 14.024], [1.28, 9.923, 14.214], [-0.626, 5.508, 14.181], [1.596, 7.167, 14.069], [3.812, 8.81, 14.089], [-0.317, 2.753, 14.139], [1.907, 4.4, 14.032], [4.154, 6.053, 14.096], [6.363, 7.721, 14.078], [0.01, 0.001, 14.104], [2.228, 1.645, 14.043], [4.439, 3.305, 14.177], [6.677, 4.943, 14.086], [4.773, 0.548, 13.993], [6.994, 2.206, 14.024], [9.227, 3.862, 14.165], [9.536, 1.11, 14.021], [1.59, 0.184, 11.744], [-4.134, 7.894, 11.744], [-1.908, 9.547, 11.744], [6.36, 0.734, 11.744], [-1.59, 6.793, 11.744], [0.636, 8.445, 11.744], [2.862, 10.097, 11.744], [-1.272, 4.039, 11.744], [0.954, 5.691, 11.744], [3.18, 7.344, 11.744], [5.406, 8.996, 11.744], [11.13, 1.285, 11.744], [1.272, 2.937, 11.744], [3.498, 4.59, 11.744], [5.724, 6.242, 11.744], [3.816, 1.836, 11.744], [6.042, 3.488, 11.744], [8.268, 5.14, 11.744], [8.586, 2.387, 11.744], [0.636, 1.469, 9.438], [-5.088, 9.18, 9.438], [3.18, 0.367, 9.438], [5.406, 2.019, 9.438], [-2.544, 8.078, 9.438], [-0.318, 9.73, 9.438], [7.95, 0.918, 9.438], [-2.226, 5.324, 9.438], [0.0, 6.976, 9.438], [2.226, 8.629, 9.438], [4.452, 10.281, 9.438], [10.176, 2.57, 9.438], [0.318, 4.223, 9.438], [2.544, 5.875, 9.438], [4.77, 7.527, 9.438], [2.862, 3.121, 9.438], [5.088, 4.773, 9.438], [7.314, 6.426, 9.438], [7.632, 3.672, 9.438], [-0.318, 2.754, 7.111], [0.0, 0.0, 7.111], [2.226, 1.652, 7.111], [4.452, 3.305, 7.111], [-3.498, 9.363, 7.111], [4.77, 0.551, 7.111], [6.996, 2.203, 7.111], [-3.18, 6.609, 7.111], [-0.954, 8.262, 7.111], [1.272, 9.914, 7.111], [9.54, 1.102, 7.111], [9.222, 3.855, 7.111], [-0.636, 5.508, 7.111], [1.59, 7.16, 7.111], [3.816, 8.812, 7.111], [1.908, 4.406, 7.111], [4.134, 6.058, 7.111], [6.36, 7.711, 7.111], [6.678, 4.957, 7.111]]}}, {"contact_thickness": "5 planes", "contact_strains": [-0.0171, -0.0171], "area_A2": 126.45, "weight": 0.5, "values": {"electron_barrier_eV": null, "hole_barrier_eV": null, "work_function_of_slab_underside_eV": 4.161, "vacuum_level_change_on_adding_sheet_eV": -0.219, "rigid_work_of_separation_J_per_m2": 0.66, "spacing_between_outer_planes_A": 2.671}, "largest_force_eV_per_A": 0.012, "structure_from_learned_potential": {"cell_A": [[12.083, 0.0, 0.0], [-6.042, 10.465, 0.0], [0.0, 0.0, 32.998]], "symbols": ["Se", "In", "Se", "In", "Se", "Se", "In", "Se", "In", "Se", "Se", "In", "Se", "In", "Se", "Se", "In", "Se", "In", "Se", "Se", "In", "Se", "In", "Se", "Se", "In", "Se", "In", "Se", "Se", "In", "Se", "In", "Se", "Se", "In", "Se", "In", "Se", "Se", "In", "Se", "In", "Se", "Al", "Al", "Al", "Al", "Al", "Al", "Al", "Al", "Al", "Al", "Al", "Al", "Al", "Al", "Al", "Al", "Al", "Al", "Al", "Al", "Al", "Al", "Al", "Al", "Al", "Al", "Al", "Al", "Al", "Al", "Al", "Al", "Al", "Al", "Al", "Al", "Al", "Al", "Al", "Al", "Al", "Al", "Al", "Al", "Al", "Al", "Al", "Al", "Al", "Al", "Al", "Al", "Al", "Al", "Al", "Al", "Al", "Al", "Al", "Al", "Al", "Al", "Al", "Al", "Al", "Al", "Al", "Al", "Al", "Al", "Al", "Al", "Al", "Al", "Al", "Al", "Al", "Al", "Al", "Al", "Al", "Al", "Al", "Al", "Al", "Al", "Al", "Al", "Al", "Al", "Al", "Al", "Al", "Al", "Al"], "positions_A": [[7.764, 1.842, 25.97], [7.771, 4.174, 24.757], [7.751, 4.175, 22.203], [9.755, 3.063, 20.576], [7.712, 1.834, 19.131], [5.762, 5.35, 25.979], [5.759, 7.661, 24.727], [5.779, 7.669, 22.169], [7.805, 6.489, 20.564], [5.817, 5.313, 19.103], [3.736, 8.828, 25.926], [3.729, 11.163, 24.723], [3.724, 11.172, 22.165], [5.774, 10.021, 20.588], [3.744, 8.825, 19.202], [11.772, 1.854, 25.976], [11.787, 4.188, 24.763], [11.792, 4.176, 22.208], [13.823, 3.01, 20.607], [11.776, 1.926, 19.131], [9.776, 5.34, 25.992], [9.766, 7.657, 24.753], [9.777, 7.664, 22.198], [11.759, 6.457, 20.562], [9.773, 5.336, 18.978], [7.757, 8.825, 25.977], [7.754, 11.16, 24.777], [7.761, 11.167, 22.22], [9.762, 10.002, 20.586], [7.778, 8.864, 19.094], [15.819, 1.846, 25.998], [15.829, 4.174, 24.78], [15.836, 4.168, 22.224], [17.808, 2.997, 20.587], [15.798, 1.845, 19.09], [13.81, 5.346, 25.978], [13.799, 7.656, 24.724], [13.799, 7.633, 22.167], [15.851, 6.466, 20.598], [13.853, 5.298, 19.118], [11.795, 8.809, 25.969], [11.782, 11.142, 24.767], [11.771, 11.138, 22.211], [13.77, 9.979, 20.606], [11.747, 8.774, 19.125], [-3.503, 9.362, 16.566], [-3.181, 6.621, 16.372], [-0.953, 8.253, 16.588], [1.276, 9.911, 16.279], [-0.629, 5.494, 16.344], [1.588, 7.17, 16.318], [3.816, 8.815, 16.653], [-0.33, 2.749, 16.591], [1.904, 4.415, 16.587], [4.126, 6.068, 16.294], [6.351, 7.709, 16.326], [-0.007, -0.002, 16.282], [2.22, 1.658, 16.392], [4.452, 3.307, 16.356], [6.673, 4.966, 16.564], [4.767, 0.541, 16.354], [6.987, 2.197, 16.607], [9.196, 3.846, 16.359], [9.538, 1.095, 16.312], [1.59, 0.184, 14.034], [-4.134, 7.894, 14.034], [-1.908, 9.547, 14.034], [6.36, 0.734, 14.034], [-1.59, 6.793, 14.034], [0.636, 8.445, 14.034], [2.862, 10.097, 14.034], [-1.272, 4.039, 14.034], [0.954, 5.691, 14.034], [3.18, 7.344, 14.034], [5.406, 8.996, 14.034], [11.13, 1.285, 14.034], [1.272, 2.937, 14.034], [3.498, 4.59, 14.034], [5.724, 6.242, 14.034], [3.816, 1.836, 14.034], [6.042, 3.488, 14.034], [8.268, 5.14, 14.034], [8.586, 2.387, 14.034], [0.636, 1.469, 11.697], [-5.088, 9.18, 11.697], [3.18, 0.367, 11.697], [5.406, 2.019, 11.697], [-2.544, 8.078, 11.697], [-0.318, 9.73, 11.697], [7.95, 0.918, 11.697], [-2.226, 5.324, 11.697], [0.0, 6.976, 11.697], [2.226, 8.629, 11.697], [4.452, 10.281, 11.697], [10.176, 2.57, 11.697], [0.318, 4.223, 11.697], [2.544, 5.875, 11.697], [4.77, 7.527, 11.697], [2.862, 3.121, 11.697], [5.088, 4.773, 11.697], [7.314, 6.426, 11.697], [7.632, 3.672, 11.697], [-0.318, 2.754, 9.354], [0.0, 0.0, 9.354], [2.226, 1.652, 9.354], [4.452, 3.305, 9.354], [-3.498, 9.363, 9.354], [4.77, 0.551, 9.354], [6.996, 2.203, 9.354], [-3.18, 6.609, 9.354], [-0.954, 8.262, 9.354], [1.272, 9.914, 9.354], [9.54, 1.102, 9.354], [9.222, 3.855, 9.354], [-0.636, 5.508, 9.354], [1.59, 7.16, 9.354], [3.816, 8.812, 9.354], [1.908, 4.406, 9.354], [4.134, 6.058, 9.354], [6.36, 7.711, 9.354], [6.678, 4.957, 9.354], [-1.272, 4.039, 7.0], [11.13, 1.285, 7.0], [1.272, 2.937, 7.0], [3.498, 4.59, 7.0], [1.59, 0.184, 7.0], [3.816, 1.836, 7.0], [6.042, 3.488, 7.0], [-4.134, 7.894, 7.0], [-1.908, 9.547, 7.0], [6.36, 0.734, 7.0], [8.586, 2.387, 7.0], [8.268, 5.14, 7.0], [-1.59, 6.793, 7.0], [0.636, 8.445, 7.0], [2.862, 10.097, 7.0], [0.954, 5.691, 7.0], [3.18, 7.344, 7.0], [5.406, 8.996, 7.0], [5.724, 6.242, 7.0]]}, "structure_after_dft": {"cell_A": [[12.083, 0.0, 0.0], [-6.042, 10.465, 0.0], [0.0, 0.0, 32.998]], "symbols": ["Se", "In", "Se", "In", "Se", "Se", "In", "Se", "In", "Se", "Se", "In", "Se", "In", "Se", "Se", "In", "Se", "In", "Se", "Se", "In", "Se", "In", "Se", "Se", "In", "Se", "In", "Se", "Se", "In", "Se", "In", "Se", "Se", "In", "Se", "In", "Se", "Se", "In", "Se", "In", "Se", "Al", "Al", "Al", "Al", "Al", "Al", "Al", "Al", "Al", "Al", "Al", "Al", "Al", "Al", "Al", "Al", "Al", "Al", "Al", "Al", "Al", "Al", "Al", "Al", "Al", "Al", "Al", "Al", "Al", "Al", "Al", "Al", "Al", "Al", "Al", "Al", "Al", "Al", "Al", "Al", "Al", "Al", "Al", "Al", "Al", "Al", "Al", "Al", "Al", "Al", "Al", "Al", "Al", "Al", "Al", "Al", "Al", "Al", "Al", "Al", "Al", "Al", "Al", "Al", "Al", "Al", "Al", "Al", "Al", "Al", "Al", "Al", "Al", "Al", "Al", "Al", "Al", "Al", "Al", "Al", "Al", "Al", "Al", "Al", "Al", "Al", "Al", "Al", "Al", "Al", "Al", "Al", "Al", "Al", "Al"], "positions_A": [[7.77, 1.84, 25.972], [7.762, 4.166, 24.749], [7.76, 4.183, 22.207], [9.753, 3.048, 20.558], [7.696, 1.85, 19.117], [5.759, 5.349, 25.976], [5.754, 7.66, 24.71], [5.779, 7.676, 22.163], [7.803, 6.502, 20.549], [5.819, 5.301, 19.096], [3.738, 8.829, 25.929], [3.737, 11.158, 24.708], [3.719, 11.166, 22.16], [5.766, 10.021, 20.566], [3.746, 8.828, 19.141], [11.777, 1.85, 25.978], [11.804, 4.179, 24.754], [11.784, 4.173, 22.211], [13.819, 3.012, 20.632], [11.791, 1.933, 19.116], [9.778, 5.339, 25.964], [9.772, 7.671, 24.748], [9.786, 7.653, 22.206], [11.777, 6.459, 20.55], [9.776, 5.336, 19.008], [7.753, 8.824, 25.974], [7.766, 11.162, 24.781], [7.752, 11.163, 22.234], [9.772, 9.993, 20.622], [7.804, 8.877, 19.096], [15.821, 1.847, 26.024], [15.827, 4.165, 24.782], [15.838, 4.182, 22.235], [17.82, 3.006, 20.618], [15.81, 1.845, 19.173], [13.812, 5.352, 25.978], [13.805, 7.662, 24.708], [13.809, 7.633, 22.161], [15.854, 6.478, 20.568], [13.847, 5.275, 19.109], [11.8, 8.813, 25.973], [11.781, 11.148, 24.774], [11.786, 11.131, 22.227], [13.778, 9.973, 20.575], [11.735, 8.78, 19.112], [-3.499, 9.37, 16.543], [-3.187, 6.627, 16.397], [-0.96, 8.258, 16.559], [1.28, 9.918, 16.335], [-0.62, 5.505, 16.378], [1.589, 7.18, 16.349], [3.816, 8.814, 16.589], [-0.32, 2.76, 16.56], [1.913, 4.405, 16.555], [4.122, 6.066, 16.343], [6.34, 7.703, 16.351], [-0.003, -0.007, 16.338], [2.218, 1.65, 16.396], [4.451, 3.312, 16.38], [6.683, 4.955, 16.54], [4.776, 0.547, 16.376], [6.988, 2.199, 16.567], [9.21, 3.841, 16.389], [9.55, 1.093, 16.345], [1.59, 0.184, 14.038], [-4.134, 7.894, 14.038], [-1.908, 9.547, 14.038], [6.36, 0.734, 14.038], [-1.59, 6.793, 14.038], [0.636, 8.445, 14.038], [2.862, 10.097, 14.038], [-1.272, 4.039, 14.038], [0.954, 5.691, 14.038], [3.18, 7.344, 14.038], [5.406, 8.996, 14.038], [11.13, 1.285, 14.038], [1.272, 2.937, 14.038], [3.498, 4.59, 14.038], [5.724, 6.242, 14.038], [3.816, 1.836, 14.038], [6.042, 3.488, 14.038], [8.268, 5.14, 14.038], [8.586, 2.387, 14.038], [0.636, 1.469, 11.703], [-5.088, 9.18, 11.703], [3.18, 0.367, 11.703], [5.406, 2.019, 11.703], [-2.544, 8.078, 11.703], [-0.318, 9.73, 11.703], [7.95, 0.918, 11.703], [-2.226, 5.324, 11.703], [0.0, 6.976, 11.703], [2.226, 8.629, 11.703], [4.452, 10.281, 11.703], [10.176, 2.57, 11.703], [0.318, 4.223, 11.703], [2.544, 5.875, 11.703], [4.77, 7.527, 11.703], [2.862, 3.121, 11.703], [5.088, 4.773, 11.703], [7.314, 6.426, 11.703], [7.632, 3.672, 11.703], [-0.318, 2.754, 9.358], [0.0, 0.0, 9.358], [2.226, 1.652, 9.358], [4.452, 3.305, 9.358], [-3.498, 9.363, 9.358], [4.77, 0.551, 9.358], [6.996, 2.203, 9.358], [-3.18, 6.609, 9.358], [-0.954, 8.262, 9.358], [1.272, 9.914, 9.358], [9.54, 1.102, 9.358], [9.222, 3.855, 9.358], [-0.636, 5.508, 9.358], [1.59, 7.16, 9.358], [3.816, 8.812, 9.358], [1.908, 4.406, 9.358], [4.134, 6.058, 9.358], [6.36, 7.711, 9.358], [6.678, 4.957, 9.358], [-1.272, 4.039, 6.98], [11.13, 1.285, 6.98], [1.272, 2.937, 6.98], [3.498, 4.59, 6.98], [1.59, 0.184, 6.98], [3.816, 1.836, 6.98], [6.042, 3.488, 6.98], [-4.134, 7.894, 6.98], [-1.908, 9.547, 6.98], [6.36, 0.734, 6.98], [8.586, 2.387, 6.98], [8.268, 5.14, 6.98], [-1.59, 6.793, 6.98], [0.636, 8.445, 6.98], [2.862, 10.097, 6.98], [0.954, 5.691, 6.98], [3.18, 7.344, 6.98], [5.406, 8.996, 6.98], [5.724, 6.242, 6.98]]}}], "notes_on_the_results": {"why_null": "Values of electron_barrier_eV and hole_barrier_eV that aren't known to be sound are left out.", "notes": ["the sheet is polar, so its ionisation energy and affinity are those of the side that faces the contact; on the free sheet's far side the vacuum level differs from that side's by −1.36 eV, in r²SCAN+rVV10", "some of the sheet's atoms lie about a bond's length from the contact's, so mixed states may lie in its gap"]}, "run_times": ["starting structure from the learned potential PET-MAD, 2 runs (121 to 140 atoms): 46 to 53 s each on 16 vCPUs (Intel Xeon).", "r²SCAN+rVV10 relaxation in our DFT code, 2 runs (121 to 140 atoms): 290 to 410 s each on 60 vCPUs (AMD EPYC).", "r²SCAN+rVV10 single point in our DFT code, 2 runs (121 to 140 atoms): 213 to 223 s each on 60 vCPUs (AMD EPYC, Intel Xeon).", "r²SCAN+rVV10 single points on the whole and its two parts in our DFT code, 2 runs (121 to 140 atoms): 125 to 223 s each on 60 vCPUs (AMD EPYC, Intel Xeon).", "single point in r²SCAN+rVV10, in our DFT code, 2 runs (76 to 95 atoms): 42 to 66 s each on 16 vCPUs (AMD EPYC, Intel Xeon)."]}